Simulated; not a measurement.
{"formula": "CaLaTe2", "space_group": "R-3m", "property": "optical response and colour of a metal", "method": {"name": "r²SCAN+rVV10", "program": "dft", "known_error": "In our tests on 21 metals, its reflectance near 633 nm missed the measured one by 4 percentage points in the median, but by 19 to 28 in copper, TiN and AuAl₂, and in an earlier test by 38 in VN."}, "notes": ["The spectrum is that of independent particles, without local fields or spin–orbit coupling. The free electrons' damping isn't calculated, but taken as 0.1 eV. The transitions between bands are smeared by 0.1 eV, and their lifetimes, which would smooth peaks and dips, are left out.", "A reflectance is a flat surface's at normal incidence, and the colour is that of its mirror reflection in daylight. They and ε are means over polarisations. The film is free-standing and has that mean ε, and the sunlight is AM1.5G. The sphere is far smaller than the wavelength, and a value for a range is a mean over photon energy. The dip is the lowest clear local minimum from 390 to 750 nm, and its place is only rough.", "r²SCAN+rVV10 misplaces the f levels of La, so the transitions from or to them are unreliable.", "The lowest plasmon is taken as the first energy at which ε₁ rises through zero with an ε₂ under 2, or under 5 if that zero is sharp. The strongest peak of energy loss can lie far higher."], "values": {"unscreened_plasma_energy_of_free_electrons_eV": 3.62, "least_unscreened_plasma_energy_over_polarisations_eV": 3.16, "polarisation_of_plasmon_and_onset": "across c", "lowest_plasmon_eV": 1.33, "interband_onset_eV": null, "width_of_clear_window_above_plasmon_eV": 0.0, "reflectance_percent": {"450 nm": 22, "550 nm": 13, "633 nm": 13, "650 nm": 13}, "permittivity_at_633_nm": {"ε1": 3.4, "ε2": 2.1}, "dip_in_reflectance": {"wavelength_nm": 580, "reflectance_percent": 13}, "interband_ε2": {"0.5 eV": 0.92, "0.75 eV": 7.7, "1 eV": 2.0, "1.25 eV": 1.3, "1.5 eV": 2.5, "2 eV": 2.0, "3 eV": 3.3, "5 eV": 7.6}, "colour_CIELAB": {"L*": 44, "a*": 5, "b*": -16, "C*": 16}, "sunlight_absorbed_by_an_opaque_piece_percent": 67, "daylight_through_a_10_nm_film_percent": 81, "width_of_hyperbolic_range_eV": 0.0, "absorption_of_a_small_sphere_in_water_um2_per_um3": {"400 to 700 nm": 6.7, "700 to 1350 nm": 22}, "mean_interband_ε2_from_800_to_2500_nm": 3.0}, "structure": {"cell": {"a": 4.489, "c": 22.464}, "sites": [["Ca", "3a", 0, 0, 0], ["La", "3b", 0, 0, 0.5], ["Te", "6c", 0, 0, 0.2537]], "relaxed_in": "r²SCAN+rVV10", "starting_structure": "a calculated one from the Alexandria database"}, "ground_state": {"method": "r²SCAN+rVV10", "program": "dft", "energy_above_hull_meV_per_atom": 40, "magnetic_order": "none"}, "notes_on_the_results": {"notes": ["The free electrons' plasma energy is 3.62 eV (3.8 across c and 3.2 along c). The plasmon is given for light polarised across c, where the crystal conducts best. With the transitions between bands, the lowest plasmon lies at 1.33 eV, where that polarisation's ε₁ rises through zero and ε₂, with the free electrons' part, is 2.0. By axis, the lowest plasmons are: 1.33 eV across c and 1.39 eV along c.", "Up to 8 eV, the mean ε₂ of the transitions between bands has local peaks of 8.4 at 0.7 eV, 2.8 at 1.6 eV, 9.2 at 4.6 eV and 10 at 5.7 eV. For light polarised across c, the ε₂ of the transitions between bands is already over 1 at 0.3 eV, the lowest energy that is looked at, so no onset is given. But it falls under 1 higher up. Counting only energies below 5 eV, it stays there longest from 2.31 eV, and that stretch ends at 2.67 eV. It is over 1 at the plasmon, so no clear window, in which it would stay under 1, opens there.", "At 633 nm, depending on the polarisation, it reflects 10% across c and 20% along c, a contrast of 9 points by the unrounded values.", "Between 0.5 and 5 eV, a small sphere of it in water absorbs with its most prominent peak at 1.16 eV, where its cross-section for each volume is 60 μm² per μm³ and ε is −3.5 + 1.7i for the polarisation that absorbs most. The sphere's plasmon needs ε₁ near −3.5 and a small ε₂.", "From 5.97 eV to 6.11 eV, ε₁ is negative for one polarisation and positive for another, and that is the widest of several such stretches. But to count as hyperbolic it has to be larger in size than ε₂ in both, and no such range is 0.05 eV wide. Within that stretch it comes nearest at 6.03 eV, where ε is 0.38 + 8.5i across c and −0.45 + 9.8i along c."]}, "run_times": {"this_property": ["r²SCAN+rVV10 single point with independent-particle optics (4 atoms, 500 k-points, 80 bands, k·p interpolation between the k-points): 55 s on 4 vCPUs (Intel Xeon)."]}}